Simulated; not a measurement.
{"series": "The resistance of the (41-53) twin boundary in hcp conductors", "what_changes": "the conductor, and with it any crystal structure and the boundary's lowest form, such as which element lies on its plane", "about": "These values are gathered from the members' own records, and the series may have further members that aren't given here. A pair of members is compared in the methods that have both. The methods disagree on it if two put it in opposite orders, each by more than any stated margin, and it's otherwise too close to tell if one is within that margin. Signs are counted likewise. A percentage is null where the mean size is within the margin. Agreement between methods doesn't show that they're right.", "quantities": [{"quantity": "the specific resistance at 300 K, in fΩ m²", "methods_and_checks": [{"for": ["Co (hcp)"], "about": "The resistance leaves out the perfect crystals' ballistic one. In a magnet each spin's resistance is found alone, and the two are combined in parallel. This method missed its lab check. As a share of what measured polycrystals show for each boundary crossed, which is itself uncertain by up to twofold, the median resistance of clean coincidence boundaries was about 90% in Al, 20% in Cu and 20% in Ni. Against less certain measurements it was about 50% in Au and 80% in Mo. Aluminium's coherent twin resisted 9 times as much as in its one measurement, in each of two programs. Earlier studies by this method missed too, as real boundaries in bulk metals resisted more than the calculated ones."}, {"for": ["Ru (hcp)"], "about": "Landauer transmission from plane-wave DFT, in r²SCAN, PBEsol and LAK (the meta-GGA of Lebeda, Aschebrock and Kümmel), across one flat, ordered boundary that r²SCAN relaxed from potentials' proposals. The resistance leaves out the perfect crystals' ballistic one. This method missed its lab check. As a share of what measured polycrystals show for each boundary crossed, which is itself uncertain by up to twofold, the median resistance of clean coincidence boundaries was about 90% in Al, 20% in Cu and 20% in Ni. Against less certain measurements it was about 50% in Au and 80% in Mo. Aluminium's coherent twin resisted 9 times as much as in its one measurement, in each of two programs. Earlier studies by this method missed too, as real boundaries in bulk metals resisted more than the calculated ones."}], "members": [{"member": "Co (hcp)"}, {"member": "Ru (hcp)", "r²SCAN": 0.655, "PBEsol": 0.655, "LAK": 0.661}]}]}